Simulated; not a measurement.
{"formula": "Y4Cu2Ga5", "space_group": "P2/m", "property": "electric field gradients and quadrupole couplings", "method": {"name": "r²SCAN", "program": "dft", "known_error": "In our tests on 74 crystals, 83 quadrupole couplings of various elements lay typically 10% from the measured ones, and within 25% four times in five, though small ones can be far off."}, "notes": ["The gradients are for atoms at rest. Vzz is the tensor's principal value of largest size. A coupling is the size of eQVzz/h, for the isotope's tabulated quadrupole moment Q (Stone, IAEA, INDC(NDS)-0833, 2021). A site's number counts its element's sites in the structure's order."], "caution": "The crystal's structure or ground state is in some doubt; see the notes after the results.", "structure": {"cell": {"a": 6.965, "b": 3.642, "c": 8.979, "beta": 94.48}, "sites": [["Y", "2m", 0.2438, 0, 0.5656], ["Y", "2m", 0.3183, 0, 0.1243], ["Cu", "2n", 0.4348, 0.5, 0.3668], ["Ga", "1b", 0, 0.5, 0], ["Ga", "2n", 0.0601, 0.5, 0.3028], ["Ga", "2n", 0.3158, 0.5, 0.8388]], "relaxed_in": "r²SCAN", "starting_structure": "a guess, made by putting other elements into a known structure and scaling its cell"}, "values": {"sites": {"Y1": {"Vzz_1e21_V_per_m2": 1.9, "asymmetry": 0.53}, "Y2": {"Vzz_1e21_V_per_m2": 2.14, "asymmetry": 0.06}, "Cu": {"Vzz_1e21_V_per_m2": 5.14, "asymmetry": 0.54, "Vzz_axis": "along b", "isotope": "63Cu", "quadrupole_coupling_size_MHz": 27.4, "highest_NQR_line_MHz": 14.3}, "Ga1": {"Vzz_1e21_V_per_m2": -8.05, "asymmetry": 0.08, "isotope": "69Ga", "quadrupole_coupling_size_MHz": 33.3, "highest_NQR_line_MHz": 16.6}, "Ga2": {"Vzz_1e21_V_per_m2": -6.12, "asymmetry": 0.24, "isotope": "69Ga", "quadrupole_coupling_size_MHz": 25.3, "highest_NQR_line_MHz": 12.8}, "Ga3": {"Vzz_1e21_V_per_m2": -5.66, "asymmetry": 0.23, "isotope": "69Ga", "quadrupole_coupling_size_MHz": 23.4, "highest_NQR_line_MHz": 11.8}}}, "ground_state": {"method": "r²SCAN", "program": "dft", "energy_above_hull_meV_per_atom": 172, "magnetic_order": "none"}, "notes_on_the_results": {"notes": ["By Löwdin's projections, Cu's d orbitals hold 9.68 electrons, and dxy + dx²−y² − (dxz + dyz)/2 − dz² is −0.01, with z along the axis of Vzz. These counts move charge from anions to cations, so they compare only between sites with like neighbours, and to about 0.03 electron. A positive imbalance makes Vzz more positive, but uneven p orbitals, which aren't counted, often outweigh it.", "At Y1, Y2, Ga1, Ga2 and Ga3, a coarser mesh of k-points may change the gradient by up to a quarter, or by 0.04 × 10²¹ V/m² where it is small.", "The remaining notes are on the crystal's structure and ground state.", "Started from a learned potential's guess instead, DFT relaxes the crystal into another form, with space group P2/m and 21.06 Å³ per atom, which is 33 meV per atom lower, and which the energy above the hull doesn't count."]}, "run_times": {"this_property": ["r²SCAN single point with electric field gradients, 2 runs (11 atoms): 21 s (378 k-points) and 33 s (810 k-points) on 16 vCPUs (Intel Xeon).", "r²SCAN single point (11 atoms, 378 k-points): 12 s on 16 vCPUs (AMD EPYC).", "Together these used 18 vCPU-minutes."]}}